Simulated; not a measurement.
{"formula": "Cd2Sn2Sb3As", "space_group": "C2", "property": "Bader charges", "method": {"name": "r²SCAN+rVV10, with Bader's analysis of the density", "program": "our DFT code", "known_error": "In our tests on over 100 crystals, our DFT code's and VASP's mean charges of an element differed by 0.01 e in the median, and by about 0.3 e at most, in perchlorates, where our DFT code's match a calculation with all the electrons."}, "notes": ["A Bader charge is not an oxidation state: in a salt it's usually smaller, and in an alloy it also counts how the atoms share the space.", "Our own script averages the atoms' charges, and gives any maximum of the density on a bond between two like atoms of a non-metal or metalloid to those atoms.", "Electrons between the atoms, as in an electride, count as an atom's unless the density has a maximum there.", "The values leave out spin–orbit coupling."], "caution": "The crystal's structure or ground state is in some doubt; see the notes after the results.", "values": {"mean_charges_e": {"Cd": 0.39, "Sn": 0.5, "Sb": -0.37, "As": -0.67}, "mean_basin_volumes_Å3": {"Cd": 25.7, "Sn": 29.3, "Sb": 39.6, "As": 32.6}}, "structure": {"cell": {"a": 14.137, "b": 6.446, "c": 6.414, "beta": 116.46}, "sites": [["Cd", "4c", 0.1187, 0, 0.8555], ["Sn", "4c", 0.1218, 0.5239, 0.3821], ["Sb", "2a", 0, 0.2653, 0], ["Sb", "4c", 0.2497, 0.2648, 0.7545], ["As", "2b", 0, 0.7585, 0.5]], "relaxed_in": "r²SCAN+rVV10", "starting_structure": "a calculated one from the Open Quantum Materials Database"}, "ground_state": {"method": "r²SCAN+rVV10", "program": "our DFT code", "energy_above_hull_meV_per_atom": 9, "magnetic_order": "none"}, "notes_on_the_results": {"notes": ["The remaining notes are on the crystal's structure and ground state.", "The ground state's bands, in r²SCAN+rVV10, touch or overlap only slightly, and that functional can close a real gap."]}, "run_times": {"this_property": ["Our DFT code, r²SCAN+rVV10 single point with Bader charges (8 atoms, 320 k-points): 31 s on 16 vCPUs (AMD EPYC)."]}}